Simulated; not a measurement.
{"formula": "Cs3Mn2SnBr9", "space_group": "P-3m1", "property": "effective masses", "method": {"name": "r²SCAN+U+rVV10 without spin–orbit coupling or phonons, as the bare bands' conductivity masses, averaged over each edge's carriers at 300 K", "program": "The DFT code and BoltzTraP2 26.3.1", "known_error": "We have no test on magnets, whose masses depend strongly on the functional and the U."}, "notes": ["A carrier's mass is the harmonic mean over directions.", "The distance to the next band is the least at one k-point, among the states within 0.1 eV of the edge.", "Spin–orbit coupling on its heavy atoms can change the masses markedly.", "The moments are held in their order, which a real crystal may have lost at 300 K. Another order, even of nearly the same energy, can halve or double a heavy mass.", "These masses can depend strongly on the U, and with the same U two codes differed by a quarter in one of our tests. Real carriers in such a crystal may hop as small polarons, which are left out.", "The remaining notes are on the crystal's structure and ground state.", "In our tests on five chlorides and bromides, the gap in r²SCAN with a U was up to 1.5 eV too narrow.", "r²SCAN+U+rVV10 can choose the wrong magnetic order, or give one to a crystal that really has none."], "caution": "The crystal's structure or ground state is in some doubt; see the notes after the results.", "values": {"electron_mass_mₑ": 0.38, "electron_masses_by_direction_mₑ": {"in the ab plane": 0.34, "along c": 0.51}, "electron_density_of_states_mass_mₑ": 0.37, "effective_density_of_conduction_states_at_300_K_per_cm3": 5.7e+18, "conduction_bottom_at": "A", "distance_to_the_next_conduction_band_of_its_spin_eV": 0.7, "hole_mass_mₑ": 1.2, "hole_masses_by_direction_mₑ": {"in the ab plane": 0.81, "along c": 8.3}, "hole_density_of_states_mass_mₑ": 2.1, "effective_density_of_valence_states_at_300_K_per_cm3": 7.4e+19, "valence_top_at": "K", "distance_to_the_next_valence_band_of_its_spin_eV": 1.05}, "structure": {"cell": {"a": 7.775, "c": 9.558}, "sites": [["Cs", "1a", 0, 0, 0], ["Cs", "2d", "1/3", "2/3", 0.3321], ["Mn", "2d", "1/3", "2/3", 0.8442], ["Sn", "1b", 0, 0, 0.5], ["Br", "3e", 0.5, 0, 0], ["Br", "6i", 0.1738, 0.8262, 0.6783]], "relaxed_in": "r²SCAN+U+rVV10 (U = 1.7 eV on Mn)", "starting_structure": "a calculated one from the Alexandria database"}, "ground_state": {"method": "r²SCAN+U+rVV10", "program": "dft", "energy_above_hull_meV_per_atom": 20, "magnetic_order": "antiferromagnetic"}, "notes_on_the_results": {"notes": ["The remaining notes are on the crystal's structure and ground state.", "In rougher runs, whose k-points may differ, another magnetic order lies only 1.5 meV per Mn above the one that is given, and has a gap in r²SCAN+U+rVV10 that is about 0.4 eV narrower."]}, "run_times": {"this_property": ["r²SCAN+U+rVV10 single point with band energies, 5 runs (15 atoms, 100 k-points, spin-polarised): from 29 s (bands at 20 k-points) to 2.2 min (bands at 320 k-points) on 16 vCPUs (Intel Xeon), summing to 6.8 min.", "BoltzTraP2, band interpolation and Boltzmann transport (15 atoms, 4 bands, 207 irreducible k-points): 3 s on 4 vCPUs (AMD EPYC).", "Together these used 1.8 vCPU-hours."]}}